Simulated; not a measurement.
{"formula": "Li4UO5", "space_group": "I4/m", "property": "point defect", "of": {"defect": "N on O's site", "site": ["O", "2b", 0, 0, 0.5]}, "method": {"name": "r²SCAN supercell at one k-point, searched from several starting structures in PBEsol, corrected for its size, and set against HSE06's band edges", "program": "VASP 6.6.1, with our DFT code for the band edges and the permittivity, and pydefect 0.10.1 for the correction", "known_error": "Twenty-four acceptors' levels were 0.26 eV from measured ones on average, and mostly too deep; formation energies were 0.5 eV off for Schottky and Frenkel pairs, nearly all in halides, and a like calculation of neutral oxygen vacancies was 0.8 eV off."}, "notes": ["Charges from +1 to −1 were calculated, in a supercell of 80 atoms whose images lie 9.5 Å apart. There, at one mean-value k-point, away from Γ, VASP relaxed eleven defect structures with PBEsol, and then, with r²SCAN, the best at each charge that the defect held. A relaxation stops, often at its first step in the second functional, once it is predicted to gain under 4 meV more in the first or 8 meV in the second, and that gain is counted. One that runs out of steps may have up to 50 meV left. The size correction (after Kumagai and Oba) uses a static permittivity of 13 to 22 by axis. Of two sites it is on the one that is lowest at a charge of −1, by 0.25 eV in PBEsol. Its other charges were started only there, and on another site its levels may differ.", "N₂ and O₂ are taken as no richer than at 1000 K and 1 bar, and all else is at 0 K.", "Each charge's spin was chosen at a k-point that splits degenerate levels, and in PBEsol unless another came close there, so a higher one may be the true one. Only the nearest neighbours are listed, so longer bonds may be left out. HSE06 often makes so wide a gap too narrow, by a few tenths of an eV or, in the widest, by over 2 eV, so levels may lie further from one edge or both than is given, and one just inside the true gap may be missed. The edges' error also passes into the formation energies of charged states, and of those with a shallow or localised carrier.", "The remaining notes are on the crystal's structure and ground state.", "Where empty 5f levels set the gap, that in r²SCAN can be far narrower than a hybrid functional's, and we haven't tested it against measurement.", "With spin–orbit coupling a gap in r²SCAN is usually too narrow, so it needn't be nearer the real one than the gap without."], "caution": "Some of these results are doubtful; see the notes after them.", "structure": {"cell": {"a": 6.689, "c": 4.44}, "sites": [["Li", "8h", 0.1854, 0.4191, 0], ["U", "2a", 0, 0, 0], ["O", "2b", 0, 0, 0.5], ["O", "8h", 0.0868, 0.7112, 0]], "relaxed_in": "r²SCAN", "starting_structure": "a calculated one from the Materials Project"}, "values": {"host_band_gap_eV": 4.03, "stable_charges": [1, 0, -1], "transition_levels": [{"charges": "+1/0", "above_valence_band_eV": 1.05, "below_conduction_band_eV": 2.98}, {"charges": "0/-1", "above_valence_band_eV": 1.66, "below_conduction_band_eV": 2.37}], "formation_energy_with_fermi_level_at_valence_band_top_eV": {"+1": 2.32, "0": 3.37, "-1": 5.03}, "formation_energy_with_fermi_level_in_mid_gap_eV": 3.02, "growth_for_these_energies": {"favours_the_defect": "most", "chemical_potentials_from_elements_at_0_K_eV": {"N": -1.03, "O": -2.92}, "in_equilibrium_with": ["N₂ gas at 1000 K and 1 bar", "solid Li₆UO₆ from the Materials Project", "solid Li₃UO₄ from the Materials Project"]}, "unpaired_electrons": {"+1": 2, "0": 1, "-1": 0}, "capture_of_a_carrier": {"charge_before": 0, "captures": "electron", "zero_phonon_line_eV": 2.37, "relaxation_energy_eV": 0.78, "mean_phonon_energy_meV": 66, "huang_rhys_factor": 11.9, "classical_barrier_to_nonradiative_capture_eV": 0.81, "emission_peak_if_radiative_eV": 1.59, "emission_width_at_300_K_eV": 0.58}}, "ground_state": {"method": "r²SCAN", "program": "our DFT code", "energy_above_hull_meV_per_atom": 0, "magnetic_order": "none"}, "notes_on_the_results": {"notes": ["Aligned by the mean electrostatic potential, HSE06's valence-band top lies 0.79 eV below r²SCAN's, and its conduction-band bottom 0.89 eV above r²SCAN's, whose gap is 2.36 eV with the supercell's settings. These values leave out spin–orbit coupling, which narrows the ground state's gap by 0.42 eV. Unless it is said below, a deep level stays put while those edges move, so its depth changes by that edge's shift.", "At a charge of −1, it has 4 Li at 2.16 Å and 2 U at 2.16 Å, where O had 4 Li at 2.17 Å and 2 U at 2.22 Å. At a charge of 0, with one unpaired electron and 53% of the atoms' spin on one N, it has 4 Li at 2.21 Å and 2 U at 2.24 Å, where O had 4 Li at 2.17 Å and 2 U at 2.22 Å. At a charge of +1, with two unpaired electrons and 48% of the atoms' spin on one N, it has 4 Li at 2.26 Å and 2 U at 2.28 Å, where O had 4 Li at 2.17 Å and 2 U at 2.22 Å.", "At a charge of 0 the defect can capture an electron from the conduction-band bottom, which frees 2.37 eV. The atoms then move, by 1.9 amu^½ Å in mass-weighted distance, and give 0.78 eV to phonons, so the emission peaks at 1.59 eV. Of that relaxation, 0.38 eV is the correction for the cell's size, mostly for the ions' polarisation beyond it. The motion and its forces are only those within the cell. By the forces that set off that motion, the phonons' mean energy is 66 meV, and so the Huang–Rhys factor is 12. That makes the band 0.53 eV wide at half its height in the cold, and 0.58 eV at 300 K. The two states' parabolas cross 0.81 eV up, which is the classical barrier to capture without light. Any error in HSE06's gap passes into these energies. Stiff modes rule the phonons' mean energy, so the Huang–Rhys factor is a lower bound. The electron is taken from its band's edge, though by this method it first traps itself in this crystal, by 0.80 eV, which would lower the zero-phonon line by as much. In our tests in GaN, this method's emission peaks were 0.15 to 0.9 eV too low.", "Much of the conduction-band bottom lies on U, whose 5f levels r²SCAN misplaces, so the defect's levels are less sure than usual.", "The remaining notes are on the crystal's structure and ground state.", "Learned potentials relaxed some other structures of this formula and put them higher, and DFT didn't calculate them, so one may still be lower."]}, "run_times": {"this_property": ["Our DFT code, r²SCAN single point (10 atoms, 96 k-points): 4 s on 4 vCPUs (AMD EPYC).", "Our DFT code, HSE06 single point with band energies (10 atoms, 5×5×5 k-mesh, bands at 5 k-points): 42 s on 16 vCPUs (AMD EPYC).", "Our DFT code, r²SCAN single point with band energies (10 atoms, 7×7×7 k-mesh, bands at 4 k-points): 9 s on 4 vCPUs (AMD EPYC).", "Our DFT code, r²SCAN DFPT Γ-point phonons, permittivity and Born charges with their ground state (10 atoms, 160 k-points, 640-point k-mesh for the field's response in a reduced basis, 1,024-point k-mesh for the sum of the electric susceptibility): 1.9 min on 16 vCPUs (AMD EPYC).", "pydefect, finite-size charge corrections, 13 runs: 2 s each on 4 vCPUs (Intel Xeon), summing to 26 s.", "Its runs, timed or not, include those on the perfect crystal, and any on an element, but not those behind its hull of competing phases."]}}